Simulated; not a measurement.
{"formula": "RbVOF3", "space_group": "Pbam", "property": "band gap and magnetic moments under pressure", "method": {"name": "r²SCAN+U (U = 1 eV on V), from cells of slightly less and more volume with the shape and atoms relaxed, at 0 K", "program": "dft", "known_error": "In our tests of r²SCAN on nine mostly stiff crystals without moments, the gap's dE/d ln V was on average 1.0 eV from the measured one and its dE/dP 7 meV per GPa, though a soft crystal's error per GPa can be many times that, and those tests say nothing of a magnet's slopes."}, "notes": ["The remaining notes are on the crystal's structure and ground state.", "In our tests on five chlorides and bromides, the gap in r²SCAN with a U was up to 1.5 eV too narrow. We have tested no fluoride, whose gap may be several eV too narrow.", "r²SCAN+U can choose the wrong magnetic order, or give one to a crystal that really has none.", "A U can give moments to a compound with one d electron that really has none, as it does the metal SrVO₃, and VO₂, whose ions really pair."], "caution": "Some of these results are doubtful; see the notes after them.", "structure": {"cell": {"a": 8.601, "b": 11.533, "c": 3.88}, "sites": [["Rb", "4g", 0.0101, 0.2191, 0], ["V", "4h", 0.1928, 0.4827, 0.5], ["O", "4h", 0.1564, 0.0637, 0.5], ["F", "4g", 0.1656, 0.4658, 0], ["F", "4h", 0.0322, 0.6035, 0.5], ["F", "4h", 0.234, 0.8291, 0.5]], "relaxed_in": "r²SCAN+U (U = 1 eV on V)", "starting_structure": "a measured one from the Crystallography Open Database"}, "values": {"gap_slope_with_pressure_meV_per_GPa": 2.4, "gap_slope_with_log_volume_eV": -0.08, "least_direct_gap_slope_with_log_volume_eV": -0.06, "log_moment_slope_with_log_volume": 0.08, "hydrostatic_bulk_modulus_GPa": 31.6}, "ground_state": {"method": "r²SCAN+U", "program": "dft", "energy_above_hull_meV_per_atom": 2, "band_gap_eV": 2.55, "magnetic_order": "antiferromagnetic"}, "notes_on_the_results": {"notes": ["With 2% less and more volume (steps of 0.02 in ln V), and the shape and atoms relaxed, in the same magnetic order, the pressure changes by +0.67 and −0.59 GPa, which is a bulk modulus of 31.6 GPa. Each 1% of volume changes a by 0.39%, b by 0.51% and c by 0.10%.", "The r²SCAN+U gap changes by +1 meV when squeezed and by −2 meV when stretched, so dE/d ln V is −0.08 eV and dE/dP is 2.4 meV per GPa.", "The gap stays direct, so the least direct gap has nearly the same slope.", "The integral of the spin density's size, which is 0.22 μB per atom, changes by −0.17% when squeezed and by +0.16% when stretched, so d ln m/d ln V is 0.08.", "A slope of under 1 eV in the volume is within the method's error, so even its sign is unsure."]}, "run_times": {"this_property": ["r²SCAN+U relaxation in a fixed cell, 9 runs (48 atoms, 75 k-points, spin-polarised): from 44 s (3 steps) to 3.8 min (6 steps) on 16 vCPUs, summing to 16 min.", "r²SCAN+U single point with band energies, 3 runs (48 atoms, 75 k-points, bands at 14 k-points, spin-polarised): 25 to 67 s each on 16 vCPUs, summing to 2.0 min.", "Together these used 4.8 vCPU-hours."]}}